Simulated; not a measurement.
{"formula": "BaCl2", "space_group": "Fm-3m", "property": "Seebeck coefficient against doping and temperature", "of": {"carriers": "holes"}, "method": {"name": "Boltzmann equation at a constant relaxation time, on HSE06's bands with spin–orbit coupling, as our own script fitted them to its levels and r²SCAN's", "program": "The DFT code and BoltzTraP2 26.3.1", "known_error": "In our only tests with gaps over 1 eV in r²SCAN, on three oxides and TiCoSb, whose gaps reach 2.2 eV, it fell short of all 14 measured coefficients, typically by a third."}, "notes": ["BoltzTraP2 interpolated the bands from 125 k-points that symmetry leaves distinct, and misses further points near the edges by about 2 meV.", "Each mass is that of one parabolic band with as many holes and the same conductivity or Seebeck coefficient.", "While one sign of carrier conducts, the coefficient depends on how the relaxation time changes with energy, and not on its length. The second set of values has scattering in proportion to the density of states, which in doped crystals missed measurements by more, nearly always falling short, and sometimes had the wrong sign.", "Doping only moves the Fermi level in the static crystal's bands, which is crude at 10²¹ per cm³. Phonon drag and polarons are left out, and whether the crystal can be so doped or so heated isn't calculated.", "The remaining notes are on the crystal's structure and ground state.", "A real form can lie above another if it is made at high pressure or temperature. DFT can also misrank two forms, as r²SCAN puts rutile above anatase, and hcp Co above bcc.", "The gap of a halide in r²SCAN+rVV10 is typically 25 to 35% too narrow, by our tests."], "caution": "Some of these results are doubtful; see the notes after them.", "structure": {"cell": {"a": 7.291}, "sites": [["Ba", "4a", 0, 0, 0], ["Cl", "8c", 0.25, 0.25, 0.25]], "relaxed_in": "r²SCAN+rVV10", "starting_structure": "a measured one from the Crystallography Open Database"}, "values": {"net_doping_per_cm3": [1e+18, 1e+19, 1e+20, 1e+21], "seebeck_coefficient_microvolt_per_K": {"300 K": [721, 523, 329, 167], "600 K": [835, 637, 439, 248], "900 K": [885, 686, 488, 292]}, "seebeck_coefficient_with_scattering_by_density_of_states_microvolt_per_K": {"300 K": [627, 429, 235, 68], "600 K": [746, 548, 351, 166], "900 K": [823, 625, 427, 237]}, "conductivity_over_relaxation_time_1e18_per_ohm_m_s": {"300 K": [0.02, 0.2, 2.0, 18], "600 K": [0.014, 0.14, 1.4, 13], "900 K": [0.011, 0.11, 1.1, 11]}, "fermi_level_below_the_valence_band_top_eV": {"300 K": [-0.15, -0.09, -0.02, 0.05], "600 K": [-0.37, -0.25, -0.13, 0.0], "900 K": [-0.62, -0.44, -0.26, -0.08]}, "conductivity_mass_in_electron_masses": {"300 K": [1.4, 1.4, 1.4, 1.6], "600 K": [2.0, 2.0, 2.0, 2.1], "900 K": [2.5, 2.5, 2.5, 2.6]}, "seebeck_mass_in_electron_masses": {"300 K": [5.8, 5.8, 6.0, 7.2], "600 K": [7.0, 7.1, 7.1, 7.2], "900 K": [6.9, 6.9, 6.9, 6.9]}, "highest_power_factor_over_relaxation_time_1e10_W_per_m_K2_s": {"300 K": 50, "600 K": 83, "900 K": 93}, "doping_at_that_power_factor_per_cm3": {"300 K": 1e+21, "600 K": 1e+21, "900 K": 1e+21}, "seebeck_coefficient_at_that_power_factor_microvolt_per_K": {"300 K": 167, "600 K": 248, "900 K": 292}, "gap_of_these_bands_eV": 6.91}, "ground_state": {"method": "r²SCAN+rVV10", "program": "dft", "energy_above_hull_meV_per_atom": 15, "magnetic_order": "none"}, "notes_on_the_results": {"notes": ["The bands are r²SCAN's, corrected by a fit to HSE06's own levels at 56 k-points. Near the edges the fit misses a point that is left out of it by about 1 meV, on average.", "The bands have a gap of 6.91 eV, against a gap of 6.10 eV in r²SCAN with spin–orbit coupling.", "Within 0.3 eV of their top, the valence bands have maxima at X (3 valleys), at Γ (one valley, shared by 2 bands, 0.08 eV lower), at W (6 valleys, 0.24 eV lower) and at Γ (one valley, 0.28 eV lower). Valleys with a barrier of under 15 meV between them count as one.", "The highest power factor is sought among the dopings of 10¹⁷ to 10²¹ per cm³ that give the coefficient the carriers' own sign, and leave the Fermi level within 0.5 eV of the gap. At 300, 600 and 900 K it is still rising at one of those limits.", "The remaining notes are on the crystal's structure and ground state.", "The crystal lies 15 meV per atom above another structure of this formula, a measured one (COD 1528836) in space group Pnma."]}, "run_times": {"this_property": ["r²SCAN single point, 2 runs (3 atoms): 5 s (5×5×5 k-mesh) and 5 s (7×7×7 k-mesh) on 4 vCPUs (AMD EPYC).", "r²SCAN single point with band energies, 2 runs (3 atoms, 5×5×5 k-mesh): 4 s (bands at 3 k-points) and 6 s (bands at 31 k-points) on 4 vCPUs (AMD EPYC).", "r²SCAN+SOC single point with band energies, 5 runs (3 atoms, 5×5×5 k-mesh): from 8 s (bands at 8 k-points) to 23 s (bands at 96 k-points) on 4 vCPUs (AMD EPYC), summing to 66 s.", "Gaussian-process model of a hybrid's correction to the bands, 3 runs: 1 to 2 s each on 4 vCPUs (AMD EPYC), summing to 5 s.", "HSE06+SOC single point with band energies, 2 runs (3 atoms, 4×4×4 k-mesh, light settings): 15 s (bands at 28 k-points) and 21 s (bands at 20 k-points) on 16 vCPUs (AMD EPYC).", "BoltzTraP2, band interpolation and Boltzmann transport (3 atoms, 7 bands, 125 irreducible k-points): 6 s on 4 vCPUs (AMD EPYC).", "BoltzTraP2, band interpolation and search for valleys (3 atoms, 7 bands, 125 irreducible k-points): 3 s on 4 vCPUs (AMD EPYC).", "Together these used 16 vCPU-minutes."]}}